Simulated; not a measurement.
{"formula": "Ti8MnAl2", "space_group": "Immm", "property": "electric field gradients and quadrupole couplings", "method": {"name": "r²SCAN", "program": "dft", "known_error": "In our tests on 74 crystals, none a known magnet or with a U, 83 quadrupole couplings lay typically 10% from the measured ones, but small ones can be far off, and in four salts with nearly degenerate d orbitals Fe's Mössbauer splittings were mostly 1.6 to 3 times too large."}, "notes": ["The gradients are for atoms at rest. Vzz is the tensor's principal value of largest size. A coupling is the size of eQVzz/h, for the isotope's tabulated quadrupole moment Q (Stone, IAEA, INDC(NDS)-0833, 2021). A site's number counts its element's sites in the structure's order.", "The gradients are those of the magnetic state, whose order, uneven filling of the orbitals or slight distortion can give a site a gradient or an asymmetry that the structure's symmetry forbids. Where it makes a site's atoms differ, the largest is given. An NQR line leaves out the hyperfine field of that order, which would split it.", "The remaining notes are on the crystal's structure and ground state.", "r²SCAN can give a metal moments that are too large, or that the real one lacks, and can choose the wrong order."], "caution": "Some of these results are doubtful; see the notes after them.", "values": {"sites": {"Ti1": {"Vzz_1e21_V_per_m2": 2.34, "asymmetry": 0.54, "isotope": "49Ti", "quadrupole_coupling_size_MHz": 14.0, "highest_NQR_line_MHz": 2.9}, "Ti2": {"Vzz_1e21_V_per_m2": 1.42, "asymmetry": 0.75, "isotope": "49Ti", "quadrupole_coupling_size_MHz": 8.48, "highest_NQR_line_MHz": 1.71}, "Ti3": {"Vzz_1e21_V_per_m2": 3.8, "asymmetry": 0.28, "isotope": "49Ti", "quadrupole_coupling_size_MHz": 22.7, "highest_NQR_line_MHz": 4.82}, "Mn": {"Vzz_1e21_V_per_m2": 5.95, "asymmetry": 0.71, "isotope": "55Mn", "quadrupole_coupling_size_MHz": 47.5, "highest_NQR_line_MHz": 13.2}, "Al": {"Vzz_1e21_V_per_m2": 0.82, "asymmetry": 0.72, "Vzz_axis": "along b (towards a neighbouring Ti)", "isotope": "27Al", "quadrupole_coupling_size_MHz": 2.92, "highest_NQR_line_MHz": 0.809}}}, "structure": {"cell": {"a": 4.599, "b": 6.005, "c": 13.09}, "sites": [["Ti", "4g", 0, 0.2621, 0], ["Ti", "4i", 0, 0, 0.1774], ["Ti", "8l", 0, 0.2329, 0.3704], ["Mn", "2b", 0, 0.5, 0.5], ["Al", "4j", 0.5, 0, 0.3118]], "relaxed_in": "r²SCAN", "starting_structure": "a calculated one from the Alexandria database"}, "ground_state": {"method": "r²SCAN", "program": "dft", "energy_above_hull_meV_per_atom": 58, "magnetic_order": "antiferromagnetic"}, "notes_on_the_results": {"notes": ["By Löwdin's projections, Al's p orbital along the axis of Vzz holds 0.93 electrons, and the two across it 0.98 each on average. These counts move charge from anions to cations, so they compare only between sites with like neighbours, and to about 0.03 electron. In our tests an imbalance of under 0.2 electron followed the gradient poorly.", "At Ti1, Ti2, Ti3 and Mn, a coarser mesh of k-points may change the gradient by up to a quarter, or by 0.04 × 10²¹ V/m² where it is small."]}, "run_times": {"this_property": ["r²SCAN single point with electric field gradients, 2 runs (22 atoms, spin-polarised): 2.0 min (528 k-points) and 2.0 min (252 k-points) on 16 vCPUs.", "r²SCAN single point (22 atoms, 252 k-points, spin-polarised): 2.1 min on 16 vCPUs (Intel Xeon).", "Together these used 99 vCPU-minutes."]}}